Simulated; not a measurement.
{"formula": "Ni5Zn4Ga", "space_group": "P4/mmm", "property": "plasma frequency and Fermi velocity", "method": {"name": "r²SCAN", "program": "The DFT code and BoltzTraP2 26.3.1", "known_error": "In our tests on 28 metals, its plasma frequencies missed the measured ones by 13% in the median and were mostly too high, most of all in the magnets Fe and FeSn, at 1.7 and 2.6 times the measured."}, "notes": ["BoltzTraP2 interpolated the bands from 1143 irreducible k-points. The sums over the Fermi surface are at 300 K, without spin–orbit coupling. The plasma frequency is Drude's, unscreened. All electrons are taken to have one mean free path λ, which isn't calculated. Correlations that make electrons heavier are left out."], "structure": {"cell": {"a": 2.704, "c": 15.923}, "sites": [["Ni", "1a", 0, 0, 0], ["Ni", "2g", 0, 0, 0.1992], ["Ni", "2g", 0, 0, 0.4015], ["Zn", "2h", 0.5, 0.5, 0.0995], ["Zn", "2h", 0.5, 0.5, 0.2986], ["Ga", "1d", 0.5, 0.5, 0.5]], "relaxed_in": "r²SCAN", "starting_structure": "a calculated one from the Alexandria database"}, "values": {"plasma_frequency_eV": 5.96, "rms_fermi_velocity_1e5_m_per_s": 6.38, "resistivity_times_mean_free_path_1e-16_ohm_m2": 10.1, "lowest_plasma_frequency_eV": 5.09, "highest_plasma_frequency_eV": 7.4, "resistivity_times_mean_free_path_along_best_axis_1e-16_ohm_m2": 7.55, "resistivity_times_mean_free_path_along_worst_axis_1e-16_ohm_m2": 12.2}, "ground_state": {"method": "r²SCAN", "program": "dft", "energy_above_hull_meV_per_atom": 12, "magnetic_order": "none"}, "notes_on_the_results": {"notes": ["The plasma frequency is 5.09 eV in the ab plane and 7.40 along c, with a root mean square of 5.96. On their own k-mesh, these sums have 0.39 states per eV and atom at the Fermi level.", "The resistivity times λ is 12.2 × 10⁻¹⁶ Ω m² in the ab plane and 7.55 along c, with a harmonic mean of 10.1."]}, "run_times": {"this_property": ["r²SCAN single point with band energies (10 atoms, 400 k-points, bands at 77 k-points): 21 s on 4 vCPUs (AMD EPYC).", "r²SCAN single point with band energies, 6 runs (10 atoms, 400 k-points): from 10 s (bands at 180 k-points) to 33 s (bands at 1,143 k-points) on 16 vCPUs (AMD EPYC), summing to 1.8 min.", "BoltzTraP2, band interpolation and Boltzmann transport, 4 runs (10 atoms, 11 bands): from 10 s (429 irreducible k-points) to 16 s (1,143 irreducible k-points) on 4 vCPUs (AMD EPYC), summing to 48 s.", "Together these used 34 vCPU-minutes."]}}